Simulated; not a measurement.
{"formula": "Y3Mg3Pd2Ga", "space_group": "P-62m", "property": "Bader charges", "method": {"name": "r²SCAN, with Bader's analysis of the density", "program": "our DFT code", "known_error": "In our tests on over 100 crystals, our DFT code's and VASP's mean charges of an element differed by 0.01 e in the median, and by about 0.3 e at most, in perchlorates, where our DFT code's match a calculation with all the electrons."}, "notes": ["A Bader charge is not an oxidation state: in a salt it's usually smaller, and in an alloy it also counts how the atoms share the space.", "Our own script averages the atoms' charges, and gives any maximum of the density on a bond between two like atoms of a non-metal or metalloid to those atoms.", "Electrons between the atoms, as in an electride, count as an atom's unless the density has a maximum there."], "values": {"mean_charges_e": {"Y": 1.56, "Mg": 1.33, "Pd": -2.8, "Ga": -3.08}, "mean_basin_volumes_Å3": {"Y": 17.7, "Mg": 8.2, "Pd": 38.9, "Ga": 42.5}}, "structure": {"cell": {"a": 7.45, "c": 4.12}, "sites": [["Y", "3f", 0.4159, 0, 0], ["Mg", "3g", 0.7535, 0, 0.5], ["Pd", "2d", "1/3", "2/3", 0.5], ["Ga", "1a", 0, 0, 0]], "relaxed_in": "r²SCAN", "starting_structure": "a calculated one from the Open Quantum Materials Database"}, "ground_state": {"method": "r²SCAN", "program": "our DFT code", "energy_above_hull_meV_per_atom": 60, "magnetic_order": "none"}, "repeats": [{"of": "Bader's analysis", "report": ["The program critic2 divided VASP's r²SCAN density of our DFT code's structure among the atoms by Bader's method.", "Bader charges, in e, as each element's mean: Y +1.55, Mg +1.27, Pd −2.74 and Ga −3.00."]}], "run_times": {"this_property": ["Our DFT code, r²SCAN single point with Bader charges (9 atoms, 588 k-points): 32 s on 4 vCPUs (AMD EPYC)."]}}